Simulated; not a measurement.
{"what": "the Mg 2p and O 1s XPS lines at a defect", "defect": "Mg in place of Hf", "place": "3.2 Å from the electrode's outer plane at interface 1, in the monoclinic HfO₂", "stack": "monoclinic HfO₂(010) between TiN(001) electrodes", "series": ["XPS lines: Impurities in place of the oxide's cation at interface 1, in a stack of monoclinic HfO₂(010) between TiN(001) electrodes, by the element", "XPS lines: Mg in place of the oxide's cation at the interface, for monoclinic HfO₂ between electrodes, by the electrode"], "model": "The clean cell has 288 atoms and an area of 107 Å², with sides of 10.6 and 10.7 Å. It repeats the electrode and the oxide with no vacuum, so it's a shorted capacitor with two interfaces, whose outer planes of metal are 21.5 Å apart. The electrode is 5 atomic planes of rock-salt TiN(001). It's strained by +2.5% and −3.0% in the plane, to fit the oxide, which has r²SCAN's lattice. The oxide has its exact formula, with no further oxygen for the electrode. From interface 1 to 2, its planes of 8 cations have 12, 12, 16, 16, 16, 16, 13 and 11 O atoms before, between and after them. The electrode has drawn O outwards, so that the oxide's outer layers are rebuilt and have O vacancies of their own. The learned potential PET-MAD annealed its faces from 2200 K, with springs that kept the electrode whole and the layers from mixing. r²SCAN took the lowest of 3 such stacks, tried 14 local disturbances on it (none of the last round lowered it by over 0.06 eV), and relaxed its atoms and period. It is one model, and a real interface has many structures. ", "method": "XPS binding energies by ΔSCF in VASP 6.6.1, with plane waves to 420 eV and PAW potentials, in the meta-GGA r²SCAN, the meta-GGA LAK and the GGA PBEsol, each self-consistent. A binding energy is the total energy with one core electron taken from one atom, less the ground state's, with the atoms held. The valence electrons relax about the hole. The hole is spherical and has no spin, and the other core electrons are frozen, so there are no multiplets, spin–orbit splittings, satellites or widths. The structures were relaxed beforehand in our DFT code's r²SCAN. The runs have the one k-point (¼, ¼, 0), 0.2 eV of Gaussian smearing and no spin. The electron goes to the Fermi level, so the cell stays neutral. The hole's periodic images are removed by this study's own model of a Gaussian charge between grounded plates, with the oxide's calculated optical permittivity. The metal's electrons screen the hole, partly on its own atom, whose gain is counted in the bands within about 1 eV of the Fermi level. Holes are made only in the metal and within about 5.5 Å of it, since in so small a cell a further one and its images can pull the oxide's conduction band down to the Fermi level. The defect has the lowest form that a search found near its site, from starts that were built by rule or proposed by learned potentials. It's named as it was built, and its bonds show what it became. Only a few of the added and near atoms have a hole. Most near ones were picked for a bond to an added atom or for the largest change of their potential in our DFT code, so they aren't typical. The Fermi level sets its charge. Its own images are removed by that model too, with the static permittivity and a charge that is fitted to the far atoms' levels. The PAW files are Hf_sv_GW, Mg_GW, N, O and Ti_sv. Where mixing didn't settle, a run went on by direct minimisation, and any error from FEXCP is that first try's.", "known_errors": "Against measurements, this study's HSE06 values (r²SCAN's at metals) were off on average by 0.32 eV (28.4%) in 55 shifts of atoms at interfaces or defects (with the right sign in 50 of the 51 of 0.3 eV or more), 0.33 eV (12.1%) in 16 shifts between layers (with the right sign in 16 of the 16 of 0.3 eV or more) and 0.42 eV (42% of a typical shift of 1 eV) in 38 lines counted from another element's or from a metal's Fermi level. Our marks are 25% with nine right signs in ten for each of the first two groups, and 0.5 eV for the third. By those, the first misses. Without GeO₂'s values, whose miss led us to change Ge's PAW file, the first group was 0.29 eV (26.6%) off, and the first misses. 49 more measured values have no calculated one. A measured peak's assignment to a bonding is itself often inferred, and some were measured on another shell, as Ga's and Ge's 3d. Of the shifts in the first two groups, O's 12 were 0.50 eV (32.1%) off. As a test of the frozen core, HSE06's shifts between gas molecules were set against all-electron ΔSCF in PySCF: Mg 2p was, in one shift, 0.18 eV (11%) too large; O 1s was, on average over 15 shifts, 0.02 eV (1%) off. The oxide's binding energies include this model's interface dipole, and are probably too high: against 18 measurements, such stacks' barriers for electrons in our DFT code's HSE06 were 0.8 eV off on average (25%) with oxidised interfaces and 1.3 eV (42%) with stoichiometric ones, mostly too low. In r²SCAN, in two stacks on Ru, a 4 × 4 mesh of k-points lowered the metal's line by 0.12 to 0.13 eV, which can be most of a metal atom's shift, and six of the oxide's by up to 0.06 eV (6% of a shift of 1 eV). In four stacks, twice the area moved eight of the oxide's lines by −0.07 to +0.12 eV. It raised most those whose hole draws part of an electron into the oxide, as happens where the barrier is low. ", "notes": ["The electrode has drawn O outwards, so that the oxide's outer layers are rebuilt and have O vacancies of their own. "], "conventions": "A shift is positive where the binding energy is higher, and counts from a layer's mean line in the clean stack: O 1s from that of the monoclinic HfO₂(010). A mean line is that of the layer's regular inner atoms, with their mean initial state and the mean screening of up to three of them. In the oxide they are those 3 to 5.5 Å from the metal, which screens them more than it would a thick film, and so unevenly that this zero is uncertain by a few tenths of an eV. A shift's initial-state part is that of the core's Kohn–Sham level in the ground state, and its final-state part is the rest, which comes from how the hole is screened. Each binding energy is calculated as a difference from the same line in a gas, and put on an absolute scale by the measured Mg 2p at 57.64 eV in Mg (as given in de Jesus Oliveira Araújo, J. Mol. Model., 32, 408, 2026) and O 1s at 539.9 eV in H₂O (as given in Huang, J. Chem. Theory Comput., 20, 7990, 2024). A shift uses no measured value. Bader charges are our DFT code's, in r²SCAN, without the hole. Atoms keep their numbers in the clean stack. A depth counts from the plane that divides two layers, which an interface's own atoms can lie on either side of. Added atoms follow the last. A change is an atom's binding energy with the defect, less its own in the clean stack. Places in Å count from the defect's centre, with z across the layers.", "mean_lines_of_the_clean_stack": [{"line": "O 1s", "layer": "monoclinic HfO₂(010)", "inner_atoms": 25, "of_which_a_hole_counts_in_the_mean": 3, "shift_eV": "the zero", "O 1s binding energy from the Fermi level, eV": {"r²SCAN": 531.34, "LAK": 531.37, "PBEsol": 531.31}, "standard_deviation_of_their_initial_state_shifts_in_PBEsol_eV": 0.31, "part of the line that is screening by the other layers, in the continuum model, eV": -0.27}], "the_same_atoms_in_the_clean_stack": [{"atom": "O128", "place": "2.0 Å into the monoclinic HfO₂(010) from the electrode's outer plane at interface 1", "bonds_angstrom": {"Hf136": 1.956, "Hf132": 1.99, "Ti114": 2.061}, "bond_angles_degrees": [104, 113, 142], "bader_charge": -1.31, "O 1s shift, eV": {"r²SCAN": -0.32, "LAK": -0.32, "PBEsol": -0.29}, "parts_of_PBEsol's_shift_eV": {"initial_state": -0.16, "final_state": -0.13}, "O 1s binding energy from the Fermi level, eV": {"r²SCAN": 531.02, "LAK": 531.05, "PBEsol": 531.03}, "its_gain_of_electrons_with_the_hole_in_r²SCAN": -0.01}, {"atom": "O141", "place": "4.4 Å into the monoclinic HfO₂(010) from the electrode's outer plane at interface 1", "bonds_angstrom": {"Hf155": 2.089, "Hf136": 2.107, "Hf158": 2.123, "Hf129": 2.432}, "bader_charge": -1.36, "O 1s shift, eV": {"r²SCAN": 0.29, "LAK": 0.27, "PBEsol": 0.29}, "parts_of_PBEsol's_shift_eV": {"initial_state": 0.18, "final_state": 0.11}, "O 1s binding energy from the Fermi level, eV": {"r²SCAN": 531.62, "LAK": 531.64, "PBEsol": 531.6}, "its_gain_of_electrons_with_the_hole_in_r²SCAN": 0.0}], "with_the_defect": [{"place": "3.2 Å into the monoclinic HfO₂(010) from the electrode's outer plane at interface 1", "new_bonds_angstrom": {"O123–Mg289": 2.38, "O128–Mg289": 1.92, "O140–Hf158": 2.24, "O140–Mg289": 2.04, "O141–Mg289": 2.05, "O151–Mg289": 2.06}, "atoms_with_a_hole": [{"atom": "Mg289", "which": "added", "place": "3.2 Å into the monoclinic HfO₂(010) from the electrode's outer plane at interface 1", "bonds_angstrom": {"O128": 1.922, "O140": 2.042, "O141": 2.051, "O151": 2.062, "O123": 2.375}, "bader_charge": 1.77, "Mg 2p binding energy from the Fermi level, eV": {"r²SCAN": 50.64, "LAK": 51.01, "PBEsol": 50.28}, "its_gain_of_electrons_with_the_hole_in_r²SCAN": 0.01}, {"atom": "O128", "which": "bonded to the added Mg", "place": "2.0 Å into the monoclinic HfO₂(010) from the electrode's outer plane at interface 1", "bonds_angstrom": {"Mg289": 1.922, "Hf132": 1.949, "Ti114": 1.957}, "bond_angles_degrees": [107, 124, 129], "bader_charge": -1.35, "O 1s shift, eV": {"r²SCAN": -1.1, "LAK": -1.09, "PBEsol": -1.04}, "parts_of_PBEsol's_shift_eV": {"initial_state": -0.84, "final_state": -0.2}, "O 1s binding energy from the Fermi level, eV": {"r²SCAN": 530.24, "LAK": 530.28, "PBEsol": 530.28}, "its_gain_of_electrons_with_the_hole_in_r²SCAN": -0.01, "change_eV": {"r²SCAN": -0.78, "LAK": -0.77, "PBEsol": -0.75}, "parts_of_PBEsol's_change_eV": {"initial_state": -0.68, "final_state": -0.07}}, {"atom": "O141", "which": "bonded to the added Mg", "place": "4.3 Å into the monoclinic HfO₂(010) from the electrode's outer plane at interface 1", "bonds_angstrom": {"Mg289": 2.051, "Hf155": 2.11, "Hf158": 2.129, "Hf129": 2.185}, "bader_charge": -1.41, "O 1s shift, eV": {"r²SCAN": 0.0, "LAK": -0.01, "PBEsol": 0.03}, "parts_of_PBEsol's_shift_eV": {"initial_state": -0.24, "final_state": 0.27}, "O 1s binding energy from the Fermi level, eV": {"r²SCAN": 531.34, "LAK": 531.36, "PBEsol": 531.34}, "its_gain_of_electrons_with_the_hole_in_r²SCAN": 0.0, "change_eV": {"r²SCAN": -0.29, "LAK": -0.28, "PBEsol": -0.26}, "parts_of_PBEsol's_change_eV": {"initial_state": -0.42, "final_state": 0.16}}], "near_atoms_angstrom": {"Mg289": [0.0, 0.0, 0.0], "O128": [-0.13, -1.48, -1.22], "O140": [-1.45, 0.32, 1.4], "O141": [0.98, 1.39, 1.14], "O151": [0.93, -1.28, 1.32], "O123": [2.07, 0.41, -1.09], "O146": [-1.84, 1.41, -1.07], "Hf155": [2.18, 0.04, 2.23], "O126": [0.65, 2.9, -1.14], "Hf158": [-0.51, 2.01, 2.53], "Hf129": [2.4, 2.25, -0.28], "N102": [0.3, 0.73, -3.23], "Ti114": [-0.03, -1.31, -3.17], "Hf132": [-0.43, -3.36, -0.83], "Hf134": [-1.22, 3.36, -0.75], "Ti113": [2.31, 0.27, -2.9], "O138": [-1.28, 3.3, 1.23]}, "PBEsol's initial-state changes of the near atoms' lines, with no hole, eV": {"O128 1s": -0.68, "O140 1s": -0.21, "O141 1s": -0.42, "O151 1s": -0.43, "O123 1s": -0.14, "O146 1s": -0.52, "Hf155 4f": -0.27, "O126 1s": -0.23, "Hf158 4f": -0.02, "Hf129 4f": -0.21, "N102 1s": -0.21, "Ti114 2p": 0.18, "Hf132 4f": -0.26, "Hf134 4f": -0.22, "Ti113 2p": -0.02, "O138 1s": -0.14}}], "agreement_of_the_functionals_on_the_changes": {"margin": 0.1, "all methods": {"on_each_atom's_sign": {"agree": 2, "disagree": 0}, "on_each_pair's_order": {"agree": 1, "disagree": 0}}, "LAK against r²SCAN": {"on_each_atom's_sign": {"agree": 2, "disagree": 0}, "on_each_pair's_order": {"agree": 1, "disagree": 0}, "mean_difference": 0.01, "mean_absolute_difference_as_percent_of_the_mean_size": 1.9, "mean_absolute_difference_in_changes_between_atoms_as_percent_of_their_mean_size": 0.0}, "PBEsol against r²SCAN": {"on_each_atom's_sign": {"agree": 2, "disagree": 0}, "on_each_pair's_order": {"agree": 1, "disagree": 0}, "mean_difference": 0.03, "mean_absolute_difference_as_percent_of_the_mean_size": 5.6, "mean_absolute_difference_in_changes_between_atoms_as_percent_of_their_mean_size": 0.0}}, "median minutes for one hole on 32 CPUs, with each functional starting from the last one's orbitals": {"PBEsol": 12.0, "r²SCAN": 10.1, "LAK": 14.4}, "run_times": ["single points of the ground state in VASP, in PBEsol, then r²SCAN, then LAK, 2 runs (288 atoms): 1,635 to 6,211 s each on 32 vCPUs (AMD EPYC).", "single points with a core hole in VASP, in PBEsol, then r²SCAN, then LAK, 8 runs (288 atoms): 1,690 to 4,925 s each on 32 vCPUs (AMD EPYC, Intel Xeon)."]}